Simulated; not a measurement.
{"formula": "K2NaIrBr6", "space_group": "R-3", "property": "spin–orbit splittings at the band edges", "method": {"name": "r²SCAN with spin–orbit coupling", "program": "dft", "known_error": "In our tests on 11 semiconductors with no atom heavier than tellurium, r²SCAN's split-off energies were typically 5% under the measured ones (in Carrier and Wei, arXiv:cond-mat/0403409), while its gaps are usually too narrow, and its spin splittings have had only one test against measurement (Sakano et al., arXiv:1205.3005)."}, "notes": ["The bands, and so the gap, were made self-consistent with spin–orbit coupling, with no atom moved.", "The crystal has an inversion, which with time reversal keeps every level twofold, so no band's spins are split.", "Coordinates of k are in the reciprocal axes of the conventional cell.", "The remaining notes are on the crystal's structure and ground state.", "In our tests on compounds of Rh, Ir, Pd, Pt or Au with oxygen or a halogen, the gap in r²SCAN+rVV10 was typically 30 to 50% narrower than HSE06's, which may itself be too wide.", "With spin–orbit coupling a gap in r²SCAN+rVV10 is usually too narrow, so it needn't be nearer the real one than the gap without."], "caution": "Some of these results are doubtful; see the notes after them.", "structure": {"cell": {"a": 7.621, "c": 17.231}, "sites": [["K", "6c", 0, 0, 0.2517], ["Na", "3a", 0, 0, 0], ["Ir", "3b", 0, 0, 0.5], ["Br", "18f", 0.0339, 0.4417, 0.249]], "relaxed_in": "r²SCAN+rVV10", "starting_structure": "a calculated one from the Alexandria database"}, "values": {"r²SCAN_gap_without_the_coupling_eV": 1.86, "r²SCAN_gap_with_the_coupling_eV": 1.7, "valence_top_at": "zone-boundary point k = (0, 0.5, 1)", "conduction_bottom_at": "zone-boundary point k = (0, 0.5, 1)", "valence_spin_splitting_meV": 0, "valence_spin_splitting_coefficient_α_eV_Å": 0, "conduction_spin_splitting_meV": 0, "conduction_spin_splitting_coefficient_α_eV_Å": 0}, "ground_state": {"method": "r²SCAN+rVV10", "program": "dft", "energy_above_hull_meV_per_atom": 38, "magnetic_order": "none"}, "notes_on_the_results": {"notes": ["Without the coupling, the valence edge at the zone-boundary point k = (0, 0.5, 1) has three levels within 551 meV. With it, the second pair of levels there lies 527 meV lower than the first, and the third 885 meV lower. The closest fit to one threefold level has a split-off energy of 599 meV, with the reverse of the coupling's sign in p orbitals. That doesn't count as a value, since levels so far apart may be unrelated, and fit by chance.", "Without the coupling, the conduction edge isn't a threefold level that lies clear of the other bands, so it gets no split-off energy."]}, "run_times": {"this_property": ["r²SCAN single point, 2 runs (10 atoms): 10 s (50 k-points) and 16 s (5×5×5 k-mesh) on 4 vCPUs (Intel Xeon).", "r²SCAN single point with band energies, 2 runs (10 atoms, 50 k-points): 9 s (bands at 7 k-points) and 20 s (bands at 41 k-points) on 4 vCPUs (Intel Xeon).", "r²SCAN+SOC single point with band energies (10 atoms, 50 k-points, with a search for the band edges over many further k-points): 12 s on 16 vCPUs (Intel Xeon).", "Together these used 6.9 vCPU-minutes."]}}